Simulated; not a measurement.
{"formula": "Na2Ti3O7", "space_group": "P2_1/m", "property": "the gap and the moments in HISS, a hybrid with two range separations", "method": {"name": "a middle-range hybrid, starting from the crystal as relaxed in r²SCAN", "program": "dft", "run_in": "HISS", "in_general": "HISS has exact exchange only at middle range (Lucero et al., 2012). Spin–orbit coupling and zero-point motion are left out. Allowing for those, in our tests it usually beat HSE06 in main-group semiconductors above 1.5 eV (tetrahedral ones mostly within 0.3), copper and silver halides, and wide-gap ionic crystals, though there it stays too narrow. Narrower gaps were too wide, and transition-metal oxides' by up to 3 eV. The DFT code gives the levels and the moments, and our own scripts find the band edges among them.", "caveats": ["The authors of HISS fitted its three parameters partly to the band gaps of a small set of solids, and this crystal may have been among them."]}, "notes": ["The DFT code calculated the crystal as relaxed in r²SCAN, with no atom moved, in HISS, which has exact exchange only at middle range, on PBE: at most 36%, where two electrons are 0.8 Å apart, and none where they meet or are far apart."], "values": {"band_gap_by_HISS_in_eV": 5.61, "excess_of_the_least_direct_gap_over_the_band_gap_by_HISS_in_eV": 0.04}, "structure": {"cell": {"a": 8.551, "b": 3.784, "c": 9.137, "beta": 101.72}, "sites": [["Na", "2e", -0.0015, 0.25, 0.1585], ["Na", "2e", 0.1811, 0.25, 0.5854], ["Ti", "2e", 0.5313, 0.25, 0.2802], ["Ti", "2e", 0.6473, 0.25, 0.985], ["Ti", "2e", 0.7496, 0.25, 0.6763], ["O", "2e", 0.3034, 0.25, 0.3171], ["O", "2e", 0.415, 0.25, 0.0436], ["O", "2e", 0.5153, 0.25, 0.7535], ["O", "2e", 0.6497, 0.25, 0.4626], ["O", "2e", 0.7189, 0.25, 0.1876], ["O", "2e", 0.8255, 0.25, 0.9087], ["O", "2e", 0.9445, 0.25, 0.6532]], "relaxed_in": "r²SCAN", "starting_structure": "a measured one from the Crystallography Open Database"}, "notes_on_the_results": {"notes": ["Band gap (HISS): 5.61 eV, indirect, from a point near k = (0.49, 0.41, −0.51) to the zone-boundary point k = (0, 0, 0.5). The least direct gap is 5.65 eV, at Γ. r²SCAN's own gap is 3.57 eV, from Γ to the zone-boundary point k = (0, 0, 0.5), and its least direct gap is 3.58 eV. Here k is in the reciprocal axes of the conventional cell."]}, "run_times": {"this_calculation": ["HISS single point with band energies (24 atoms, 30 k-points, bands at 7 k-points): 3.6 min on 16 vCPUs (Intel Xeon)."]}}